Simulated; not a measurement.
{"formula": "FePd3Al4", "space_group": "P4/mmm", "property": "altermagnetism and spin splitting", "method": {"name": "r²SCAN", "program": "dft", "known_error": "Its classing of a given order agreed with a second analysis for all 137 antiferromagnets in our tests, so it is as sure as the calculated order and structure."}, "notes": ["In the calculated order, spins are opposed in all of the Fe–Fe pairs at 2.98 Å and in none at 4.22 Å. The real crystal's pattern can be another.", "The remaining notes are on the crystal's structure and ground state.", "r²SCAN puts the magnetic metals Cr, Fe and Co too low in energy beside many of their compounds, so one that has been made can seem unstable, most of all where that element is among its competing phases.", "r²SCAN can give a metal moments that are too large, or that the real one lacks, and can choose the wrong order."], "structure": {"cell": {"a": 2.983, "c": 12.272}, "sites": [["Fe", "1a", 0, 0, 0], ["Pd", "1b", 0, 0, 0.5], ["Pd", "2g", 0, 0, 0.2434], ["Al", "2h", 0.5, 0.5, 0.1102], ["Al", "2h", 0.5, 0.5, 0.3716]], "relaxed_in": "r²SCAN", "starting_structure": "a calculated one from the Alexandria database"}, "values": {"is_altermagnet": false, "largest_spin_moment_within_a_sphere_μB": 1.5}, "ground_state": {"method": "r²SCAN", "program": "dft", "energy_above_hull_meV_per_atom": 36, "magnetic_order": "antiferromagnetic"}, "notes_on_the_results": {"notes": ["It isn't an altermagnet, since a translation takes one spin's atoms to the other's, which makes the two spins' bands the same at every k-point. None of the orders that were searched is one."]}}